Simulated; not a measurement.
{"formula": "Mg4AuGe", "space_group": "P4/mmm", "property": "plasma frequency and Fermi velocity", "method": {"name": "r²SCAN", "program": "The DFT code and BoltzTraP2 26.3.1", "known_error": "In our tests on 28 metals, its plasma frequencies missed the measured ones by 13% in the median and were mostly too high, most of all in the magnets Fe and FeSn, at 1.7 and 2.6 times the measured."}, "notes": ["BoltzTraP2 interpolated the bands from 165 irreducible k-points. The sums over the Fermi surface are at 300 K, without spin–orbit coupling. The plasma frequency is Drude's, unscreened. All electrons are taken to have one mean free path λ, which isn't calculated. Correlations that make electrons heavier are left out."], "structure": {"cell": {"a": 4.493, "c": 6.456}, "sites": [["Mg", "4i", 0, 0.5, 0.2478], ["Au", "1a", 0, 0, 0], ["Ge", "1d", 0.5, 0.5, 0.5]], "relaxed_in": "r²SCAN", "starting_structure": "a calculated one from the Alexandria database"}, "values": {"plasma_frequency_eV": 5.18, "rms_fermi_velocity_1e5_m_per_s": 8.41, "resistivity_times_mean_free_path_1e-16_ohm_m2": 16.1, "lowest_plasma_frequency_eV": 5.14, "highest_plasma_frequency_eV": 5.25, "resistivity_times_mean_free_path_along_best_axis_1e-16_ohm_m2": 16.1, "resistivity_times_mean_free_path_along_worst_axis_1e-16_ohm_m2": 16.1}, "ground_state": {"method": "r²SCAN", "program": "dft", "energy_above_hull_meV_per_atom": 66, "magnetic_order": "none"}, "notes_on_the_results": {"notes": ["The plasma frequency is 5.14 eV in the ab plane and 5.25 along c, with a root mean square of 5.18. On their own k-mesh, these sums have 0.32 states per eV and atom at the Fermi level."]}, "run_times": {"this_property": ["r²SCAN single point with band energies, 2 runs (6 atoms, 360 k-points): 15 s (bands at 72 k-points) and 16 s (bands at 165 k-points) on 4 vCPUs (AMD EPYC).", "r²SCAN single point with band energies (6 atoms, 360 k-points, bands at 320 k-points): 8 s on 16 vCPUs (AMD EPYC).", "BoltzTraP2, band interpolation and Boltzmann transport, 2 runs (6 atoms, 3 bands): 7 s (72 irreducible k-points) and 7 s (165 irreducible k-points) on 4 vCPUs (AMD EPYC).", "Together these used 5.1 vCPU-minutes."]}}